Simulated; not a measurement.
{"formula": "BaY4Si5O17", "space_group": "P2_1/m", "property": "electric field gradients and quadrupole couplings", "method": {"name": "r²SCAN", "program": "dft", "known_error": "In our tests on 74 crystals, 83 quadrupole couplings of various elements lay typically 10% from the measured ones, and within 25% four times in five, though small ones can be far off."}, "notes": ["The gradients are for atoms at rest. Vzz is the tensor's principal value of largest size. A coupling is the size of eQVzz/h, for the isotope's tabulated quadrupole moment Q (Stone, IAEA, INDC(NDS)-0833, 2021). A site's number counts its element's sites in the structure's order.", "The remaining notes are on the crystal's structure and ground state.", "The gap in r²SCAN is typically 20 to 30% too narrow, by our tests."], "caution": "Some of these results are doubtful; see the notes after them.", "values": {"sites": {"Ba": {"Vzz_1e21_V_per_m2": 9.37, "asymmetry": 0.37, "isotope": "137Ba", "quadrupole_coupling_size_MHz": 53.5, "highest_NQR_line_MHz": 27.4}, "Y1": {"Vzz_1e21_V_per_m2": 9.57, "asymmetry": 0.56}, "Y2": {"Vzz_1e21_V_per_m2": 8.0, "asymmetry": 0.18}, "Si1": {"Vzz_1e21_V_per_m2": 1.76, "asymmetry": 0.93}, "Si2": {"Vzz_1e21_V_per_m2": 2.11, "asymmetry": 0.89}, "Si3": {"Vzz_1e21_V_per_m2": 3.33, "asymmetry": 0.43}, "O1": {"Vzz_1e21_V_per_m2": 9.09, "asymmetry": 0.11, "Vzz_axis": "towards a neighbouring Si", "isotope": "17O", "quadrupole_coupling_size_MHz": 5.63, "highest_NQR_line_MHz": 1.68}, "O2": {"Vzz_1e21_V_per_m2": 4.89, "asymmetry": 0.07, "Vzz_axis": "towards a neighbouring Si", "isotope": "17O", "quadrupole_coupling_size_MHz": 3.03, "highest_NQR_line_MHz": 0.907}, "O3": {"Vzz_1e21_V_per_m2": 5.47, "asymmetry": 0.14, "Vzz_axis": "towards a neighbouring Si", "isotope": "17O", "quadrupole_coupling_size_MHz": 3.38, "highest_NQR_line_MHz": 1.01}, "O4": {"Vzz_1e21_V_per_m2": 7.89, "asymmetry": 0.43, "Vzz_axis": "at 22° to its shortest bond (to Si)", "isotope": "17O", "quadrupole_coupling_size_MHz": 4.88, "highest_NQR_line_MHz": 1.42}, "O5": {"Vzz_1e21_V_per_m2": 4.64, "asymmetry": 0.44, "Vzz_axis": "towards a neighbouring Si", "isotope": "17O", "quadrupole_coupling_size_MHz": 2.87, "highest_NQR_line_MHz": 0.832}, "O6": {"Vzz_1e21_V_per_m2": 4.8, "asymmetry": 0.13, "Vzz_axis": "towards a neighbouring Si", "isotope": "17O", "quadrupole_coupling_size_MHz": 2.97, "highest_NQR_line_MHz": 0.888}, "O7": {"Vzz_1e21_V_per_m2": 4.5, "asymmetry": 0.05, "Vzz_axis": "towards a neighbouring Si", "isotope": "17O", "quadrupole_coupling_size_MHz": 2.78, "highest_NQR_line_MHz": 0.835}, "O8": {"Vzz_1e21_V_per_m2": 4.73, "asymmetry": 0.15, "Vzz_axis": "towards a neighbouring Si", "isotope": "17O", "quadrupole_coupling_size_MHz": 2.93, "highest_NQR_line_MHz": 0.874}, "O9": {"Vzz_1e21_V_per_m2": 5.22, "asymmetry": 0.53, "Vzz_axis": "towards a neighbouring Si", "isotope": "17O", "quadrupole_coupling_size_MHz": 3.23, "highest_NQR_line_MHz": 0.924}, "O10": {"Vzz_1e21_V_per_m2": 4.42, "asymmetry": 0.1, "Vzz_axis": "towards a neighbouring Si", "isotope": "17O", "quadrupole_coupling_size_MHz": 2.74, "highest_NQR_line_MHz": 0.819}}}, "structure": {"cell": {"a": 5.542, "b": 19.794, "c": 6.881, "beta": 106.65}, "sites": [["Ba", "2e", 0.2433, 0.25, 0.3107], ["Y", "4f", 0.3011, 0.0389, 0.6182], ["Y", "4f", 0.3523, 0.6584, 0.0185], ["Si", "2e", 0.0644, 0.25, 0.7807], ["Si", "4f", 0.1968, 0.0608, 0.0956], ["Si", "4f", 0.2284, 0.6358, 0.4927], ["O", "2a", 0, 0, 0], ["O", "2e", 0.3559, 0.25, 0.9186], ["O", "2e", 0.8665, 0.25, 0.9142], ["O", "4f", 0.0184, 0.1837, 0.6304], ["O", "4f", 0.0437, 0.1284, 0.1151], ["O", "4f", 0.1031, 0.5635, 0.5188], ["O", "4f", 0.3624, 0.6735, 0.703], ["O", "4f", 0.3696, 0.0732, 0.9412], ["O", "4f", 0.3741, 0.0342, 0.3131], ["O", "4f", 0.4194, 0.6295, 0.3516]], "relaxed_in": "r²SCAN", "starting_structure": "a calculated one from the Materials Project"}, "ground_state": {"method": "r²SCAN", "program": "dft", "energy_above_hull_meV_per_atom": 0, "magnetic_order": "none"}, "notes_on_the_results": {"notes": ["By Löwdin's projections, O1's p orbital along the axis of Vzz holds 1.60 electrons, and the two across it 1.82 each on average; O3's p orbital along the axis of Vzz holds 1.63 electrons, and the two across it 1.75 each on average; O4's p orbital along the axis of Vzz holds 1.59 electrons, and the two across it 1.80 each on average. These counts move charge from anions to cations, so they compare only between sites with like neighbours, and to about 0.03 electron. In our tests such counts followed large changes of a gradient, but not always those of about 10%.", "Where the asymmetry is near 1, Vzz's sign and axis say little."]}, "run_times": {"this_property": ["r²SCAN single point with electric field gradients (54 atoms, 60 k-points): 19 s on 16 vCPUs (AMD EPYC).", "r²SCAN single point (54 atoms, 60 k-points): 49 s on 16 vCPUs (AMD EPYC).", "Together these used 18 vCPU-minutes."]}}